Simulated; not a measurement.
{"formula": "Sc6RhZn2", "space_group": "Immm", "property": "electric field gradients and quadrupole couplings", "method": {"name": "r²SCAN", "program": "dft", "known_error": "In our tests on 74 crystals, 83 quadrupole couplings of various elements lay typically 10% from the measured ones, and within 25% four times in five, though small ones can be far off."}, "notes": ["The gradients are for atoms at rest. Vzz is the tensor's principal value of largest size. A coupling is the size of eQVzz/h, for the isotope's tabulated quadrupole moment Q (Stone, IAEA, INDC(NDS)-0833, 2021). A site's number counts its element's sites in the structure's order."], "caution": "Some of these results are doubtful; see the notes after them.", "values": {"sites": {"Sc1": {"Vzz_1e21_V_per_m2": -2.01, "asymmetry": 0.26, "Vzz_axis": "at 83° to its shortest bond (to Rh)", "isotope": "45Sc", "quadrupole_coupling_size_MHz": 10.7, "highest_NQR_line_MHz": 2.28}, "Sc2": {"Vzz_1e21_V_per_m2": -1.52, "asymmetry": 0.02, "Vzz_axis": "towards a neighbouring Zn", "isotope": "45Sc", "quadrupole_coupling_size_MHz": 8.06, "highest_NQR_line_MHz": 1.73}, "Sc3": {"Vzz_1e21_V_per_m2": 1.8, "asymmetry": 0.64, "Vzz_axis": "along c", "isotope": "45Sc", "quadrupole_coupling_size_MHz": 9.56, "highest_NQR_line_MHz": 1.96}, "Rh1": {"Vzz_1e21_V_per_m2": -3.94, "asymmetry": 0.93}, "Rh2": {"Vzz_1e21_V_per_m2": 17.8, "asymmetry": 0.75}, "Zn1": {"Vzz_1e21_V_per_m2": -5.72, "asymmetry": 0.87, "isotope": "67Zn", "quadrupole_coupling_size_MHz": 16.9, "highest_NQR_line_MHz": 4.56}, "Zn2": {"Vzz_1e21_V_per_m2": -9.08, "asymmetry": 0.41, "isotope": "67Zn", "quadrupole_coupling_size_MHz": 26.8, "highest_NQR_line_MHz": 7.79}}}, "structure": {"cell": {"a": 8.754, "b": 8.897, "c": 9.39}, "sites": [["Sc", "8l", 0, 0.1761, 0.2548], ["Sc", "8m", 0.3268, 0, 0.2751], ["Sc", "8n", 0.2639, 0.1892, 0], ["Rh", "2a", 0, 0, 0], ["Rh", "2b", 0, 0.5, 0.5], ["Zn", "4f", 0.366, 0.5, 0], ["Zn", "4g", 0, 0.3602, 0]], "relaxed_in": "r²SCAN", "starting_structure": "a calculated one from the Alexandria database"}, "ground_state": {"method": "r²SCAN", "program": "dft", "energy_above_hull_meV_per_atom": 55, "magnetic_order": "none"}, "notes_on_the_results": {"notes": ["At Rh1, Rh2, Zn1 and Zn2, a coarser mesh of k-points may change the gradient by up to a quarter, or by 0.04 × 10²¹ V/m² where it is small.", "Where the asymmetry is near 1, Vzz's sign and axis say little."]}, "run_times": {"this_property": ["r²SCAN single point with electric field gradients, 2 runs (18 atoms): 9 s (256 k-points) and 57 s (500 k-points) on 16 vCPUs."]}}